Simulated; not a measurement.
{"material": "Y in Au", "family": "solutes and stacking faults in silver and gold", "design": {"metal": "Au", "solute": "Y"}, "subject": "A solute's effect on the intrinsic stacking fault of an fcc metal", "method": "The DFT code: r²SCAN with PAW at 420 eV and Gaussian smearing of 0.2 eV, extrapolated to none. Periodic stacks of six close-packed layers of four atoms, with and without an intrinsic fault, have their atoms relaxed in a fixed cell, on a mesh of 15×15×5 k-points, or 17×17×6 in Cu. A solute's volume comes from the stress in a cube of 108 atoms, which the learned potential PET-OMat relaxes first. It has 6×6×6 k-points, or 3×3×3 where a solute off centre leaves too little symmetry, which moved three solutes' volumes by 0.3 to 0.8 Å³. Solutes from Ti to Co, Nb to Ru and Ta to Os are given a starting spin. If PET-OMat finds that a rattle lowers any stack with the solute, all four start from its rattled minima. Those stacks, and the ones with spin in Ag or Au, have 11×11×4 k-points, or 13×13×5 in Cu.", "check_against_measurements": {"summary": "Six pure metals' faults were compared with the medians of electron microscopy's values (among them Cockayne 1971, Stobbs 1971, Jenkins 1972, Carter 1977, Mills 1989 and Balk 2001), and the ratio between two of them was about 30% off. Five solutes' slopes were 1.6 mJ/m² off for each at.%, against 2.7 for predicting no change: Sn in Ag (Ruff 1967), and in Cu, where ours were all steeper, Al (Carter 1977 and others), Mn (Phil. Mag. A 56, 161, 1987), Zn (Howie 1961) and Ge (J. Phys. Soc. Japan 18 Suppl. II, 118, 1963), the last two being single alloys of 8 to 10 at.% that we set against other studies' pure Cu. A sixth, Mg in Al (Kritzinger 1967), whose measured change is within its own error, was missed by 36. Those slopes took the pure metal as the zero. After tests in thicker stacks the third layer replaced it, and the same five are then 0.95 mJ/m² off, which is no fresh test. Differences between solutes were tested only within Cu, while nothing checks a solute in Au or the added volume.", "properties": {"slope of the stacking-fault energy": {"bar": "missed, with an error of 1.6 mJ/m² on five solutes in Cu and Ag, which is just at the bar and beats the 2.7 of predicting no change, though counting an imprecise measurement in Al would make both about 15, and the slope's zero has since been changed", "least_change_taken_as_resolved": "2.4 mJ/m² per at.%"}}}, "limits": "All is at 0 K. The solute takes the place of a metal atom and lies at random, so it doesn't gather at the fault, and whether it would dissolve or precipitate isn't tested. Each solute has six images of itself two bond lengths away in its layer, with their spins parallel. The third layer is the slope's zero, which leaves out whatever the solute does from afar, as by swelling the lattice. For six solutes in Cu, five of them picked since their third layer lay far from the pure metal's value, stacks of twelve layers gave slopes within 1.0 mJ/m² of these with their own farthest layer as the zero, and within 2.6 with the pure metal as the zero. All four slopes that were checked in Cu were 0.4 to 1.2 mJ/m² too negative, so the sign of a slope smaller than that is unsure. A solute with spin starts from one state in each cell, and no lower one is sought. In the DFT code, another start lowered the unrelaxed stack with the solute beside the fault by 0.04 to 0.06 eV for Ti in Ag, by 0.02 for V in Au, and by under 0.01 for six other pairs. There 0.01 eV is 0.4 mJ/m² in the slope, so the sign of Ti's in Ag is unsure.", "values": [{"property": "volume that one dissolved atom adds", "value": 8.542, "unit": "Å³"}, {"property": "stacking-fault energy of the pure metal", "value": 32.428, "unit": "mJ/m²"}, {"property": "slope of the stacking-fault energy", "value": -2.112, "unit": "mJ/m² per at.%"}], "report": "Au is fcc here, with a = 4.124 Å and a bulk modulus of 153 GPa.\nIn the grain, Y (in place of one Au, 12 neighbours at 2.96 Å and the next at 4.11) changes the volume by +8.54 Å³, or +49% of one Au atom's. The learned potential PET-OMat relaxed that cell, and r²SCAN's forces on it were too small to ask for a further step.\nAt 0 K, the intrinsic stacking fault of pure Au costs 32.4 mJ/m². With Y as a quarter of the first, second or third layer from the fault, it costs 11.8, 16.4 or 27.3. In so thin a stack the solute's images can shift all three alike, so the third is taken as the zero. A random solution has the first two's differences from it on both sides of the fault, so each at.% changes the fault's energy by -2.11 mJ/m².", "cells": [{"cell": "clean grain", "dft_version": "0.2.0", "k_mesh": [6, 6, 6], "energy_eV": -1421658.4147126144, "stress_GPa": [[-0.0061, 0.0, 0.0], [0.0, -0.0061, 0.0], [0.0, 0.0, -0.0061]], "total_site_moment_bohr_magnetons": 0.0, "start_made_by": "the ideal lattice", "start_angstrom": {"symbols": ["Au", "Au", "Au", "Au", "Au", "Au", "Au", "Au", "Au", "Au", "Au", "Au", "Au", "Au", "Au", "Au", "Au", "Au", "Au", "Au", "Au", "Au", "Au", "Au", "Au", "Au", "Au", "Au", "Au", "Au", "Au", "Au", "Au", "Au", "Au", "Au", "Au", "Au", "Au", "Au", "Au", "Au", "Au", "Au", "Au", "Au", "Au", "Au", "Au", "Au", "Au", "Au", "Au", "Au", "Au", "Au", "Au", "Au", "Au", "Au", "Au", "Au", "Au", "Au", "Au", "Au", "Au", "Au", "Au", "Au", "Au", "Au", "Au", "Au", "Au", "Au", "Au", "Au", "Au", "Au", "Au", "Au", "Au", "Au", "Au", "Au", "Au", "Au", "Au", "Au", "Au", "Au", "Au", "Au", "Au", "Au", "Au", "Au", "Au", "Au", "Au", "Au", "Au", "Au", "Au", "Au", "Au", "Au"], "cell": [[12.3729, 0.0, 0.0], [0.0, 12.3729, 0.0], [0.0, 0.0, 12.3729]], "positions": [[0.0, 0.0, 0.0], [0.0, 2.06215, 2.06215], [2.06215, 0.0, 2.06215], [2.06215, 2.06215, 0.0], [0.0, 0.0, 4.1243], [0.0, 2.06215, 6.18645], [2.06215, 0.0, 6.18645], [2.06215, 2.06215, 4.1243], [0.0, 0.0, 8.2486], [0.0, 2.06215, 10.31075], [2.06215, 0.0, 10.31075], [2.06215, 2.06215, 8.2486], [0.0, 4.1243, 0.0], [0.0, 6.18645, 2.06215], [2.06215, 4.1243, 2.06215], [2.06215, 6.18645, 0.0], [0.0, 4.1243, 4.1243], [0.0, 6.18645, 6.18645], [2.06215, 4.1243, 6.18645], [2.06215, 6.18645, 4.1243], [0.0, 4.1243, 8.2486], [0.0, 6.18645, 10.31075], [2.06215, 4.1243, 10.31075], [2.06215, 6.18645, 8.2486], [0.0, 8.2486, 0.0], [0.0, 10.31075, 2.06215], [2.06215, 8.2486, 2.06215], [2.06215, 10.31075, 0.0], [0.0, 8.2486, 4.1243], [0.0, 10.31075, 6.18645], [2.06215, 8.2486, 6.18645], [2.06215, 10.31075, 4.1243], [0.0, 8.2486, 8.2486], [0.0, 10.31075, 10.31075], [2.06215, 8.2486, 10.31075], [2.06215, 10.31075, 8.2486], [4.1243, 0.0, 0.0], [4.1243, 2.06215, 2.06215], [6.18645, 0.0, 2.06215], [6.18645, 2.06215, 0.0], [4.1243, 0.0, 4.1243], [4.1243, 2.06215, 6.18645], [6.18645, 0.0, 6.18645], [6.18645, 2.06215, 4.1243], [4.1243, 0.0, 8.2486], [4.1243, 2.06215, 10.31075], [6.18645, 0.0, 10.31075], [6.18645, 2.06215, 8.2486], [4.1243, 4.1243, 0.0], [4.1243, 6.18645, 2.06215], [6.18645, 4.1243, 2.06215], [6.18645, 6.18645, 0.0], [4.1243, 4.1243, 4.1243], [4.1243, 6.18645, 6.18645], [6.18645, 4.1243, 6.18645], [6.18645, 6.18645, 4.1243], [4.1243, 4.1243, 8.2486], [4.1243, 6.18645, 10.31075], [6.18645, 4.1243, 10.31075], [6.18645, 6.18645, 8.2486], [4.1243, 8.2486, 0.0], [4.1243, 10.31075, 2.06215], [6.18645, 8.2486, 2.06215], [6.18645, 10.31075, 0.0], [4.1243, 8.2486, 4.1243], [4.1243, 10.31075, 6.18645], [6.18645, 8.2486, 6.18645], [6.18645, 10.31075, 4.1243], [4.1243, 8.2486, 8.2486], [4.1243, 10.31075, 10.31075], [6.18645, 8.2486, 10.31075], [6.18645, 10.31075, 8.2486], [8.2486, 0.0, 0.0], [8.2486, 2.06215, 2.06215], [10.31075, 0.0, 2.06215], [10.31075, 2.06215, 0.0], [8.2486, 0.0, 4.1243], [8.2486, 2.06215, 6.18645], [10.31075, 0.0, 6.18645], [10.31075, 2.06215, 4.1243], [8.2486, 0.0, 8.2486], [8.2486, 2.06215, 10.31075], [10.31075, 0.0, 10.31075], [10.31075, 2.06215, 8.2486], [8.2486, 4.1243, 0.0], [8.2486, 6.18645, 2.06215], [10.31075, 4.1243, 2.06215], [10.31075, 6.18645, 0.0], [8.2486, 4.1243, 4.1243], [8.2486, 6.18645, 6.18645], [10.31075, 4.1243, 6.18645], [10.31075, 6.18645, 4.1243], [8.2486, 4.1243, 8.2486], [8.2486, 6.18645, 10.31075], [10.31075, 4.1243, 10.31075], [10.31075, 6.18645, 8.2486], [8.2486, 8.2486, 0.0], [8.2486, 10.31075, 2.06215], [10.31075, 8.2486, 2.06215], [10.31075, 10.31075, 0.0], [8.2486, 8.2486, 4.1243], [8.2486, 10.31075, 6.18645], [10.31075, 8.2486, 6.18645], [10.31075, 10.31075, 4.1243], [8.2486, 8.2486, 8.2486], [8.2486, 10.31075, 10.31075], [10.31075, 8.2486, 10.31075], [10.31075, 10.31075, 8.2486]]}, "relaxed_by_dft_angstrom": {"symbols": ["Au", "Au", "Au", "Au", "Au", "Au", "Au", "Au", "Au", "Au", "Au", "Au", "Au", "Au", "Au", "Au", "Au", "Au", "Au", "Au", "Au", "Au", "Au", "Au", "Au", "Au", "Au", "Au", "Au", "Au", "Au", "Au", "Au", "Au", "Au", "Au", "Au", "Au", "Au", "Au", "Au", "Au", "Au", "Au", "Au", "Au", "Au", "Au", "Au", "Au", "Au", "Au", "Au", "Au", "Au", "Au", "Au", "Au", "Au", "Au", "Au", "Au", "Au", "Au", "Au", "Au", "Au", "Au", "Au", "Au", "Au", "Au", "Au", "Au", "Au", "Au", "Au", "Au", "Au", "Au", "Au", "Au", "Au", "Au", "Au", "Au", "Au", "Au", "Au", "Au", "Au", "Au", "Au", "Au", "Au", "Au", "Au", "Au", "Au", "Au", "Au", "Au", "Au", "Au", "Au", "Au", "Au", "Au"], "cell": [[12.3729, 0.0, 0.0], [0.0, 12.3729, 0.0], [0.0, 0.0, 12.3729]], "positions": [[0.0, 0.0, 0.0], [0.0, 2.06215, 2.06215], [2.06215, 0.0, 2.06215], [2.06215, 2.06215, 0.0], [0.0, 0.0, 4.1243], [0.0, 2.06215, 6.18645], [2.06215, 0.0, 6.18645], [2.06215, 2.06215, 4.1243], [0.0, 0.0, 8.2486], [0.0, 2.06215, 10.31075], [2.06215, 0.0, 10.31075], [2.06215, 2.06215, 8.2486], [0.0, 4.1243, 0.0], [0.0, 6.18645, 2.06215], [2.06215, 4.1243, 2.06215], [2.06215, 6.18645, 0.0], [0.0, 4.1243, 4.1243], [0.0, 6.18645, 6.18645], [2.06215, 4.1243, 6.18645], [2.06215, 6.18645, 4.1243], [0.0, 4.1243, 8.2486], [0.0, 6.18645, 10.31075], [2.06215, 4.1243, 10.31075], [2.06215, 6.18645, 8.2486], [0.0, 8.2486, 0.0], [0.0, 10.31075, 2.06215], [2.06215, 8.2486, 2.06215], [2.06215, 10.31075, 0.0], [0.0, 8.2486, 4.1243], [0.0, 10.31075, 6.18645], [2.06215, 8.2486, 6.18645], [2.06215, 10.31075, 4.1243], [0.0, 8.2486, 8.2486], [0.0, 10.31075, 10.31075], [2.06215, 8.2486, 10.31075], [2.06215, 10.31075, 8.2486], [4.1243, 0.0, 0.0], [4.1243, 2.06215, 2.06215], [6.18645, 0.0, 2.06215], [6.18645, 2.06215, 0.0], [4.1243, 0.0, 4.1243], [4.1243, 2.06215, 6.18645], [6.18645, 0.0, 6.18645], [6.18645, 2.06215, 4.1243], [4.1243, 0.0, 8.2486], [4.1243, 2.06215, 10.31075], [6.18645, 0.0, 10.31075], [6.18645, 2.06215, 8.2486], [4.1243, 4.1243, 0.0], [4.1243, 6.18645, 2.06215], [6.18645, 4.1243, 2.06215], [6.18645, 6.18645, 0.0], [4.1243, 4.1243, 4.1243], [4.1243, 6.18645, 6.18645], [6.18645, 4.1243, 6.18645], [6.18645, 6.18645, 4.1243], [4.1243, 4.1243, 8.2486], [4.1243, 6.18645, 10.31075], [6.18645, 4.1243, 10.31075], [6.18645, 6.18645, 8.2486], [4.1243, 8.2486, 0.0], [4.1243, 10.31075, 2.06215], [6.18645, 8.2486, 2.06215], [6.18645, 10.31075, 0.0], [4.1243, 8.2486, 4.1243], [4.1243, 10.31075, 6.18645], [6.18645, 8.2486, 6.18645], [6.18645, 10.31075, 4.1243], [4.1243, 8.2486, 8.2486], [4.1243, 10.31075, 10.31075], [6.18645, 8.2486, 10.31075], [6.18645, 10.31075, 8.2486], [8.2486, 0.0, 0.0], [8.2486, 2.06215, 2.06215], [10.31075, 0.0, 2.06215], [10.31075, 2.06215, 0.0], [8.2486, 0.0, 4.1243], [8.2486, 2.06215, 6.18645], [10.31075, 0.0, 6.18645], [10.31075, 2.06215, 4.1243], [8.2486, 0.0, 8.2486], [8.2486, 2.06215, 10.31075], [10.31075, 0.0, 10.31075], [10.31075, 2.06215, 8.2486], [8.2486, 4.1243, 0.0], [8.2486, 6.18645, 2.06215], [10.31075, 4.1243, 2.06215], [10.31075, 6.18645, 0.0], [8.2486, 4.1243, 4.1243], [8.2486, 6.18645, 6.18645], [10.31075, 4.1243, 6.18645], [10.31075, 6.18645, 4.1243], [8.2486, 4.1243, 8.2486], [8.2486, 6.18645, 10.31075], [10.31075, 4.1243, 10.31075], [10.31075, 6.18645, 8.2486], [8.2486, 8.2486, 0.0], [8.2486, 10.31075, 2.06215], [10.31075, 8.2486, 2.06215], [10.31075, 10.31075, 0.0], [8.2486, 8.2486, 4.1243], [8.2486, 10.31075, 6.18645], [10.31075, 8.2486, 6.18645], [10.31075, 10.31075, 4.1243], [8.2486, 8.2486, 8.2486], [8.2486, 10.31075, 10.31075], [10.31075, 8.2486, 10.31075], [10.31075, 10.31075, 8.2486]]}}, {"cell": "grain with one Y", "site": "in place of one Au, 12 neighbours at 2.96 Å and the next at 4.11", "energy_from_the_grain_eV": 0.0, "k_mesh": [6, 6, 6], "energy_eV": -1412357.2195936942, "stress_GPa": [[-0.6952, 0.0, -0.0], [0.0, -0.6952, -0.0], [-0.0, -0.0, -0.6952]], "total_site_moment_bohr_magnetons": 0.0, "start_made_by": "relaxation in the learned potential PET-OMat", "start_angstrom": {"symbols": ["Y", "Au", "Au", "Au", "Au", "Au", "Au", "Au", "Au", "Au", "Au", "Au", "Au", "Au", "Au", "Au", "Au", "Au", "Au", "Au", "Au", "Au", "Au", "Au", "Au", "Au", "Au", "Au", "Au", "Au", "Au", "Au", "Au", "Au", "Au", "Au", "Au", "Au", "Au", "Au", "Au", "Au", "Au", "Au", "Au", "Au", "Au", "Au", "Au", "Au", "Au", "Au", "Au", "Au", "Au", "Au", "Au", "Au", "Au", "Au", "Au", "Au", "Au", "Au", "Au", "Au", "Au", "Au", "Au", "Au", "Au", "Au", "Au", "Au", "Au", "Au", "Au", "Au", "Au", "Au", "Au", "Au", "Au", "Au", "Au", "Au", "Au", "Au", "Au", "Au", "Au", "Au", "Au", "Au", "Au", "Au", "Au", "Au", "Au", "Au", "Au", "Au", "Au", "Au", "Au", "Au", "Au", "Au"], "cell": [[12.3729, 0.0, 0.0], [0.0, 12.3729, 0.0], [0.0, 0.0, 12.3729]], "positions": [[0.001141, 0.002503, 0.005775], [0.001141, 2.09711, 2.100382], [2.095748, 0.002503, 2.100382], [2.095748, 2.09711, 0.005775], [0.001141, 0.002503, 4.11789], [0.001141, 2.059284, 6.192225], [2.057923, 0.002503, 6.192225], [2.070448, 2.07181, 4.140925], [0.001141, 0.002503, 8.26656], [0.001141, 2.09711, 10.284068], [2.095748, 0.002503, 10.284068], [2.070448, 2.07181, 8.243525], [0.001141, 4.114618, 0.005775], [0.001141, 6.188953, 2.062556], [2.070448, 4.137653, 2.075082], [2.057923, 6.188953, 0.005775], [0.001141, 4.151919, 4.15519], [0.001141, 6.188953, 6.192225], [2.068702, 4.128834, 6.192225], [2.068702, 6.188953, 4.132106], [0.001141, 4.151919, 8.22926], [0.001141, 6.188953, 10.321894], [2.070448, 4.137653, 10.309368], [2.068702, 6.188953, 8.252344], [0.001141, 8.263289, 0.005775], [0.001141, 10.280796, 2.100382], [2.070448, 8.240253, 2.075082], [2.095748, 10.280796, 0.005775], [0.001141, 8.225988, 4.15519], [0.001141, 10.318622, 6.192225], [2.068702, 8.249072, 6.192225], [2.070448, 10.306096, 4.140925], [0.001141, 8.225988, 8.22926], [0.001141, 10.280796, 10.284068], [2.070448, 8.240253, 10.309368], [2.070448, 10.306096, 8.243525], [4.113256, 0.002503, 0.005775], [4.136292, 2.07181, 2.075082], [6.187591, 0.002503, 2.062556], [6.187591, 2.059284, 0.005775], [4.150557, 0.002503, 4.15519], [4.127472, 2.070064, 6.192225], [6.187591, 0.002503, 6.192225], [6.187591, 2.070064, 4.132106], [4.150557, 0.002503, 8.22926], [4.136292, 2.07181, 10.309368], [6.187591, 0.002503, 10.321894], [6.187591, 2.070064, 8.252344], [4.150557, 4.151919, 0.005775], [4.127472, 6.188953, 2.073336], [6.187591, 4.128834, 2.073336], [6.187591, 6.188953, 0.005775], [4.127947, 4.129309, 4.132581], [4.127759, 6.188953, 6.192225], [6.187591, 4.12912, 6.192225], [6.187591, 6.188953, 4.132392], [4.127947, 4.129309, 8.25187], [4.127472, 6.188953, 10.311114], [6.187591, 4.128834, 10.311114], [6.187591, 6.188953, 8.252058], [4.150557, 8.225988, 0.005775], [4.136292, 10.306096, 2.075082], [6.187591, 8.249072, 2.073336], [6.187591, 10.318622, 0.005775], [4.127947, 8.248598, 4.132581], [4.127472, 10.307842, 6.192225], [6.187591, 8.248786, 6.192225], [6.187591, 10.307842, 4.132106], [4.127947, 8.248598, 8.25187], [4.136292, 10.306096, 10.309368], [6.187591, 8.249072, 10.311114], [6.187591, 10.307842, 8.252344], [8.261927, 0.002503, 0.005775], [8.238891, 2.07181, 2.075082], [10.279434, 0.002503, 2.100382], [10.279434, 2.09711, 0.005775], [8.224626, 0.002503, 4.15519], [8.247711, 2.070064, 6.192225], [10.31726, 0.002503, 6.192225], [10.304735, 2.07181, 4.140925], [8.224626, 0.002503, 8.22926], [8.238891, 2.07181, 10.309368], [10.279434, 0.002503, 10.284068], [10.304735, 2.07181, 8.243525], [8.224626, 4.151919, 0.005775], [8.247711, 6.188953, 2.073336], [10.304735, 4.137653, 2.075082], [10.31726, 6.188953, 0.005775], [8.247236, 4.129309, 4.132581], [8.247424, 6.188953, 6.192225], [10.306481, 4.128834, 6.192225], [10.306481, 6.188953, 4.132106], [8.247236, 4.129309, 8.25187], [8.247711, 6.188953, 10.311114], [10.304735, 4.137653, 10.309368], [10.306481, 6.188953, 8.252344], [8.224626, 8.225988, 0.005775], [8.238891, 10.306096, 2.075082], [10.304735, 8.240253, 2.075082], [10.279434, 10.280796, 0.005775], [8.247236, 8.248598, 4.132581], [8.247711, 10.307842, 6.192225], [10.306481, 8.249072, 6.192225], [10.304735, 10.306096, 4.140925], [8.247236, 8.248598, 8.25187], [8.238891, 10.306096, 10.309368], [10.304735, 8.240253, 10.309368], [10.304735, 10.306096, 8.243525]]}, "relaxed_by_dft_angstrom": {"symbols": ["Y", "Au", "Au", "Au", "Au", "Au", "Au", "Au", "Au", "Au", "Au", "Au", "Au", "Au", "Au", "Au", "Au", "Au", "Au", "Au", "Au", "Au", "Au", "Au", "Au", "Au", "Au", "Au", "Au", "Au", "Au", "Au", "Au", "Au", "Au", "Au", "Au", "Au", "Au", "Au", "Au", "Au", "Au", "Au", "Au", "Au", "Au", "Au", "Au", "Au", "Au", "Au", "Au", "Au", "Au", "Au", "Au", "Au", "Au", "Au", "Au", "Au", "Au", "Au", "Au", "Au", "Au", "Au", "Au", "Au", "Au", "Au", "Au", "Au", "Au", "Au", "Au", "Au", "Au", "Au", "Au", "Au", "Au", "Au", "Au", "Au", "Au", "Au", "Au", "Au", "Au", "Au", "Au", "Au", "Au", "Au", "Au", "Au", "Au", "Au", "Au", "Au", "Au", "Au", "Au", "Au", "Au", "Au"], "cell": [[12.3729, 0.0, 0.0], [0.0, 12.3729, 0.0], [0.0, 0.0, 12.3729]], "positions": [[0.001141, 0.002503, 0.005775], [0.001141, 2.09711, 2.100382], [2.095748, 0.002503, 2.100382], [2.095748, 2.09711, 0.005775], [0.001141, 0.002503, 4.11789], [0.001141, 2.059284, 6.192225], [2.057922, 0.002503, 6.192225], [2.070448, 2.07181, 4.140925], [0.001141, 0.002503, 8.26656], [0.001141, 2.09711, 10.284068], [2.095748, 0.002503, 10.284068], [2.070448, 2.07181, 8.243525], [0.001141, 4.114618, 0.005775], [0.001141, 6.188953, 2.062556], [2.070448, 4.137653, 2.075082], [2.057922, 6.188953, 0.005775], [0.001141, 4.151918, 4.15519], [0.001141, 6.188953, 6.192225], [2.068702, 4.128834, 6.192225], [2.068702, 6.188953, 4.132106], [0.001141, 4.151918, 8.22926], [0.001141, 6.188953, 10.321894], [2.070448, 4.137653, 10.309368], [2.068702, 6.188953, 8.252344], [0.001141, 8.263288, 0.005775], [0.001141, 10.280796, 2.100382], [2.070448, 8.240253, 2.075082], [2.095748, 10.280796, 0.005775], [0.001141, 8.225988, 4.15519], [0.001141, 10.318622, 6.192225], [2.068702, 8.249072, 6.192225], [2.070448, 10.306096, 4.140925], [0.001141, 8.225988, 8.22926], [0.001141, 10.280796, 10.284068], [2.070448, 8.240253, 10.309368], [2.070448, 10.306096, 8.243525], [4.113256, 0.002503, 0.005775], [4.136291, 2.07181, 2.075082], [6.187591, 0.002503, 2.062556], [6.187591, 2.059284, 0.005775], [4.150557, 0.002503, 4.15519], [4.127472, 2.070064, 6.192225], [6.187591, 0.002503, 6.192225], [6.187591, 2.070064, 4.132106], [4.150557, 0.002503, 8.22926], [4.136291, 2.07181, 10.309368], [6.187591, 0.002503, 10.321894], [6.187591, 2.070064, 8.252344], [4.150557, 4.151918, 0.005775], [4.127472, 6.188953, 2.073336], [6.187591, 4.128834, 2.073336], [6.187591, 6.188953, 0.005775], [4.127947, 4.129309, 4.132581], [4.127758, 6.188953, 6.192225], [6.187591, 4.12912, 6.192225], [6.187591, 6.188953, 4.132392], [4.127947, 4.129309, 8.25187], [4.127472, 6.188953, 10.311114], [6.187591, 4.128834, 10.311114], [6.187591, 6.188953, 8.252058], [4.150557, 8.225988, 0.005775], [4.136291, 10.306096, 2.075082], [6.187591, 8.249072, 2.073336], [6.187591, 10.318622, 0.005775], [4.127947, 8.248598, 4.132581], [4.127472, 10.307842, 6.192225], [6.187591, 8.248786, 6.192225], [6.187591, 10.307842, 4.132106], [4.127947, 8.248598, 8.25187], [4.136291, 10.306096, 10.309368], [6.187591, 8.249072, 10.311114], [6.187591, 10.307842, 8.252344], [8.261927, 0.002503, 0.005775], [8.238891, 2.07181, 2.075082], [10.279434, 0.002503, 2.100382], [10.279434, 2.09711, 0.005775], [8.224626, 0.002503, 4.15519], [8.24771, 2.070064, 6.192225], [10.31726, 0.002503, 6.192225], [10.304734, 2.07181, 4.140925], [8.224626, 0.002503, 8.22926], [8.238891, 2.07181, 10.309368], [10.279434, 0.002503, 10.284068], [10.304734, 2.07181, 8.243525], [8.224626, 4.151918, 0.005775], [8.24771, 6.188953, 2.073336], [10.304734, 4.137653, 2.075082], [10.31726, 6.188953, 0.005775], [8.247236, 4.129309, 4.132581], [8.247424, 6.188953, 6.192225], [10.30648, 4.128834, 6.192225], [10.30648, 6.188953, 4.132106], [8.247236, 4.129309, 8.25187], [8.24771, 6.188953, 10.311114], [10.304734, 4.137653, 10.309368], [10.30648, 6.188953, 8.252344], [8.224626, 8.225988, 0.005775], [8.238891, 10.306096, 2.075082], [10.304734, 8.240253, 2.075082], [10.279434, 10.280796, 0.005775], [8.247236, 8.248598, 4.132581], [8.24771, 10.307842, 6.192225], [10.30648, 8.249072, 6.192225], [10.304734, 10.306096, 4.140925], [8.247236, 8.248598, 8.25187], [8.238891, 10.306096, 10.309368], [10.304734, 8.240253, 10.309368], [10.304734, 10.306096, 8.243525]]}}, {"cell": "close-packed stack, pure, with no fault", "dft_version": "0.2.0", "k_mesh": [15, 15, 5], "energy_eV": -315924.10330173257, "stress_GPa": [[-0.015, 0.0, -0.0], [0.0, -0.015, -0.0], [-0.0, -0.0, -0.097]], "total_site_moment_bohr_magnetons": 0.0, "start_made_by": "the ideal lattice", "start_angstrom": {"symbols": ["Au", "Au", "Au", "Au", "Au", "Au", "Au", "Au", "Au", "Au", "Au", "Au", "Au", "Au", "Au", "Au", "Au", "Au", "Au", "Au", "Au", "Au", "Au", "Au"], "cell": [[5.832217, -0.0, -0.0], [2.916108, 5.050848, -0.0], [0.0, -0.0, 14.285955]], "positions": [[0.0, 0.0, 0.0], [1.458054, 2.525424, -0.0], [2.916108, -0.0, -0.0], [4.374163, 2.525424, -0.0], [1.458054, 0.841808, 2.380993], [2.916108, 3.367232, 2.380993], [4.374163, 0.841808, 2.380993], [5.832217, 3.367232, 2.380993], [2.916108, 1.683616, 4.761985], [4.374163, 4.20904, 4.761985], [5.832217, 1.683616, 4.761985], [7.290271, 4.20904, 4.761985], [4.374163, 2.525424, 7.142978], [2.916108, -0.0, 7.142978], [1.458054, 2.525424, 7.142978], [-0.0, -0.0, 7.142978], [5.832217, 3.367232, 9.52397], [4.374163, 0.841808, 9.52397], [2.916108, 3.367232, 9.52397], [1.458054, 0.841808, 9.52397], [7.290271, 4.20904, 11.904963], [5.832217, 1.683616, 11.904963], [4.374163, 4.20904, 11.904963], [2.916108, 1.683616, 11.904963]]}, "relaxed_by_dft_angstrom": {"symbols": ["Au", "Au", "Au", "Au", "Au", "Au", "Au", "Au", "Au", "Au", "Au", "Au", "Au", "Au", "Au", "Au", "Au", "Au", "Au", "Au", "Au", "Au", "Au", "Au"], "cell": [[5.832217, 0.0, 0.0], [2.916108, 5.050848, 0.0], [0.0, 0.0, 14.285955]], "positions": [[0.0, 0.0, 0.0], [1.458054, 2.525424, 0.0], [2.916109, 0.0, 0.0], [4.374163, 2.525424, 0.0], [1.458054, 0.841808, 2.380993], [2.916108, 3.367232, 2.380993], [4.374163, 0.841808, 2.380993], [5.832217, 3.367232, 2.380993], [2.916108, 1.683616, 4.761985], [4.374162, 4.20904, 4.761985], [5.832217, 1.683616, 4.761985], [7.290271, 4.20904, 4.761985], [4.374163, 2.525424, 7.142978], [2.916109, 0.0, 7.142978], [1.458054, 2.525424, 7.142978], [0.0, 0.0, 7.142978], [5.832217, 3.367232, 9.52397], [4.374163, 0.841808, 9.52397], [2.916108, 3.367232, 9.52397], [1.458054, 0.841808, 9.52397], [7.290271, 4.20904, 11.904963], [5.832217, 1.683616, 11.904963], [4.374162, 4.20904, 11.904963], [2.916108, 1.683616, 11.904963]]}}, {"cell": "close-packed stack, pure, with a fault", "dft_version": "0.2.0", "k_mesh": [15, 15, 5], "energy_eV": -315924.04367956345, "stress_GPa": [[0.1428, 0.0055, 0.0061], [0.0055, 0.1492, -0.0035], [0.0061, -0.0035, -0.6227]], "total_site_moment_bohr_magnetons": 0.0, "start_made_by": "the ideal lattice", "start_angstrom": {"symbols": ["Au", "Au", "Au", "Au", "Au", "Au", "Au", "Au", "Au", "Au", "Au", "Au", "Au", "Au", "Au", "Au", "Au", "Au", "Au", "Au", "Au", "Au", "Au", "Au"], "cell": [[5.832217, -0.0, -0.0], [2.916108, 5.050848, -0.0], [-1.458054, 0.841808, 14.285955]], "positions": [[0.0, 0.0, 0.0], [1.458054, 2.525424, -0.0], [2.916108, -0.0, -0.0], [4.374163, 2.525424, -0.0], [1.458054, 0.841808, 2.380993], [2.916108, 3.367232, 2.380993], [4.374163, 0.841808, 2.380993], [5.832217, 3.367232, 2.380993], [2.916108, 1.683616, 4.761985], [4.374163, 4.20904, 4.761985], [5.832217, 1.683616, 4.761985], [7.290271, 4.20904, 4.761985], [4.374163, 2.525424, 7.142978], [5.832217, 5.050848, 7.142978], [1.458054, 2.525424, 7.142978], [2.916108, 5.050848, 7.142978], [5.832217, 3.367232, 9.52397], [4.374163, 0.841808, 9.52397], [2.916108, 3.367232, 9.52397], [1.458054, 0.841808, 9.52397], [1.458054, 4.20904, 11.904963], [0.0, 1.683616, 11.904963], [4.374163, 4.20904, 11.904963], [2.916108, 1.683616, 11.904963]]}, "relaxed_by_dft_angstrom": {"symbols": ["Au", "Au", "Au", "Au", "Au", "Au", "Au", "Au", "Au", "Au", "Au", "Au", "Au", "Au", "Au", "Au", "Au", "Au", "Au", "Au", "Au", "Au", "Au", "Au"], "cell": [[5.832217, 0.0, 0.0], [2.916108, 5.050848, 0.0], [-1.458054, 0.841808, 14.285955]], "positions": [[-7.6e-05, 4.4e-05, 0.008715], [1.457978, 2.525468, 0.008715], [2.916033, 4.4e-05, 0.008715], [4.374087, 2.525468, 0.008715], [1.45807, 0.841799, 2.394103], [2.916124, 3.367223, 2.394103], [4.374178, 0.841799, 2.394103], [5.832232, 3.367223, 2.394103], [2.916099, 1.683621, 4.766628], [4.374153, 4.209045, 4.766628], [5.832208, 1.683621, 4.766628], [7.290262, 4.209045, 4.766628], [4.374172, 2.525419, 7.138335], [5.832226, 5.050843, 7.138335], [1.458063, 2.525419, 7.138335], [2.916117, 5.050843, 7.138335], [5.832201, 3.367241, 9.51086], [4.374147, 0.841817, 9.51086], [2.916093, 3.367241, 9.51086], [1.458039, 0.841817, 9.51086], [1.45813, 4.208996, 11.896248], [7.6e-05, 1.683572, 11.896248], [4.374238, 4.208996, 11.896248], [2.916184, 1.683572, 11.896248]]}}, {"cell": "close-packed stack, one Y, with no fault", "k_mesh": [15, 15, 5], "energy_eV": -306622.5382745825, "stress_GPa": [[-0.1165, -0.0, -0.0], [-0.0, -0.1165, 0.0], [-0.0, 0.0, 0.0219]], "total_site_moment_bohr_magnetons": 0.0, "start_made_by": "the ideal lattice", "start_angstrom": {"symbols": ["Y", "Au", "Au", "Au", "Au", "Au", "Au", "Au", "Au", "Au", "Au", "Au", "Au", "Au", "Au", "Au", "Au", "Au", "Au", "Au", "Au", "Au", "Au", "Au"], "cell": [[5.871815, -0.0, 0.0], [2.935907, 5.085141, 0.0], [0.0, 0.0, 14.38295]], "positions": [[0.0, 0.0, 0.0], [1.467954, 2.54257, 0.0], [2.935907, -0.0, 0.0], [4.403861, 2.54257, 0.0], [1.467954, 0.847523, 2.397158], [2.935907, 3.390094, 2.397158], [4.403861, 0.847523, 2.397158], [5.871815, 3.390094, 2.397158], [2.935907, 1.695047, 4.794317], [4.403861, 4.237617, 4.794317], [5.871815, 1.695047, 4.794317], [7.339768, 4.237617, 4.794317], [4.403861, 2.54257, 7.191475], [2.935907, 0.0, 7.191475], [1.467954, 2.54257, 7.191475], [0.0, 0.0, 7.191475], [5.871815, 3.390094, 9.588633], [4.403861, 0.847523, 9.588633], [2.935907, 3.390094, 9.588633], [1.467954, 0.847523, 9.588633], [7.339768, 4.237617, 11.985792], [5.871815, 1.695047, 11.985792], [4.403861, 4.237617, 11.985792], [2.935907, 1.695047, 11.985792]]}, "relaxed_by_dft_angstrom": {"symbols": ["Y", "Au", "Au", "Au", "Au", "Au", "Au", "Au", "Au", "Au", "Au", "Au", "Au", "Au", "Au", "Au", "Au", "Au", "Au", "Au", "Au", "Au", "Au", "Au"], "cell": [[5.871815, 0.0, 0.0], [2.935907, 5.085141, 0.0], [0.0, 0.0, 14.38295]], "positions": [[0.0, -0.0, -0.0], [1.467954, 2.54257, 0.0], [2.935908, -0.0, -0.0], [4.403861, 2.54257, 0.0], [1.474779, 0.851464, 2.452308], [2.935907, 3.382213, 2.452308], [4.397036, 0.851464, 2.452308], [5.871815, 3.390094, 2.404324], [2.935907, 1.695047, 4.861486], [4.408327, 4.235039, 4.816283], [5.871815, 1.700204, 4.816283], [7.335302, 4.235039, 4.816283], [4.403861, 2.54257, 7.191475], [2.935908, -0.0, 7.191475], [1.467954, 2.54257, 7.191475], [0.0, -0.0, 7.191475], [5.871815, 3.390094, 9.521464], [4.399395, 0.850102, 9.566667], [2.935907, 3.384936, 9.566667], [1.47242, 0.850102, 9.566667], [7.332943, 4.233677, 11.930642], [5.871815, 1.702927, 11.930642], [4.410686, 4.233677, 11.930642], [2.935907, 1.695047, 11.978626]]}}, {"cell": "close-packed stack, one Y in layer 1 from a fault", "k_mesh": [15, 15, 5], "energy_eV": -306622.5162210692, "stress_GPa": [[-0.0673, 0.034, 0.0547], [0.034, -0.028, -0.0316], [0.0547, -0.0316, -0.2508]], "total_site_moment_bohr_magnetons": 0.0, "start_made_by": "the ideal lattice", "start_angstrom": {"symbols": ["Y", "Au", "Au", "Au", "Au", "Au", "Au", "Au", "Au", "Au", "Au", "Au", "Au", "Au", "Au", "Au", "Au", "Au", "Au", "Au", "Au", "Au", "Au", "Au"], "cell": [[5.871815, -0.0, 0.0], [2.935907, 5.085141, 0.0], [-1.467954, 0.847523, 14.38295]], "positions": [[0.0, 0.0, 0.0], [1.467954, 2.54257, 0.0], [2.935907, -0.0, 0.0], [4.403861, 2.54257, 0.0], [1.467954, 0.847523, 2.397158], [2.935907, 3.390094, 2.397158], [4.403861, 0.847523, 2.397158], [5.871815, 3.390094, 2.397158], [2.935907, 1.695047, 4.794317], [4.403861, 4.237617, 4.794317], [5.871815, 1.695047, 4.794317], [7.339768, 4.237617, 4.794317], [4.403861, 2.54257, 7.191475], [5.871815, 5.085141, 7.191475], [1.467954, 2.54257, 7.191475], [2.935907, 5.085141, 7.191475], [5.871815, 3.390094, 9.588633], [4.403861, 0.847523, 9.588633], [2.935907, 3.390094, 9.588633], [1.467954, 0.847523, 9.588633], [1.467954, 4.237617, 11.985792], [0.0, 1.695047, 11.985792], [4.403861, 4.237617, 11.985792], [2.935907, 1.695047, 11.985792]]}, "relaxed_by_dft_angstrom": {"symbols": ["Y", "Au", "Au", "Au", "Au", "Au", "Au", "Au", "Au", "Au", "Au", "Au", "Au", "Au", "Au", "Au", "Au", "Au", "Au", "Au", "Au", "Au", "Au", "Au"], "cell": [[5.871815, 0.0, 0.0], [2.935907, 5.085141, 0.0], [-1.467954, 0.847523, 14.38295]], "positions": [[-0.005983, 0.003454, -0.001691], [1.4767, 2.537521, 0.000174], [2.931253, 0.012689, 0.012113], [4.390545, 2.540257, 0.012113], [1.482861, 0.846909, 2.46018], [2.943893, 3.377491, 2.46018], [4.405875, 0.846361, 2.467487], [5.878596, 3.386179, 2.396453], [2.938884, 1.693328, 4.878803], [4.414341, 4.231567, 4.819508], [5.879637, 1.701483, 4.811391], [7.338106, 4.227625, 4.811391], [4.413798, 2.543293, 7.19167], [5.876157, 5.076173, 7.19167], [1.460746, 2.546731, 7.20159], [2.932454, 5.087134, 7.173401], [5.863271, 3.395026, 9.557214], [4.398999, 0.85033, 9.556265], [2.939057, 3.395379, 9.538995], [1.464952, 0.842153, 9.538995], [1.465664, 4.236232, 11.92459], [5.5e-05, 1.697722, 11.92459], [4.399825, 4.239947, 11.97234], [2.915718, 1.706703, 11.930076]]}}, {"cell": "close-packed stack, one Y in layer 2 from a fault", "k_mesh": [15, 15, 5], "energy_eV": -306622.5077479753, "stress_GPa": [[-0.0184, 0.0136, 0.0435], [0.0136, -0.0027, -0.0251], [0.0435, -0.0251, -0.2636]], "total_site_moment_bohr_magnetons": 0.0, "start_made_by": "the ideal lattice", "start_angstrom": {"symbols": ["Au", "Au", "Au", "Au", "Y", "Au", "Au", "Au", "Au", "Au", "Au", "Au", "Au", "Au", "Au", "Au", "Au", "Au", "Au", "Au", "Au", "Au", "Au", "Au"], "cell": [[5.871815, -0.0, 0.0], [2.935907, 5.085141, 0.0], [-1.467954, 0.847523, 14.38295]], "positions": [[0.0, 0.0, 0.0], [1.467954, 2.54257, 0.0], [2.935907, -0.0, 0.0], [4.403861, 2.54257, 0.0], [1.467954, 0.847523, 2.397158], [2.935907, 3.390094, 2.397158], [4.403861, 0.847523, 2.397158], [5.871815, 3.390094, 2.397158], [2.935907, 1.695047, 4.794317], [4.403861, 4.237617, 4.794317], [5.871815, 1.695047, 4.794317], [7.339768, 4.237617, 4.794317], [4.403861, 2.54257, 7.191475], [5.871815, 5.085141, 7.191475], [1.467954, 2.54257, 7.191475], [2.935907, 5.085141, 7.191475], [5.871815, 3.390094, 9.588633], [4.403861, 0.847523, 9.588633], [2.935907, 3.390094, 9.588633], [1.467954, 0.847523, 9.588633], [1.467954, 4.237617, 11.985792], [0.0, 1.695047, 11.985792], [4.403861, 4.237617, 11.985792], [2.935907, 1.695047, 11.985792]]}, "relaxed_by_dft_angstrom": {"symbols": ["Au", "Au", "Au", "Au", "Y", "Au", "Au", "Au", "Au", "Au", "Au", "Au", "Au", "Au", "Au", "Au", "Au", "Au", "Au", "Au", "Au", "Au", "Au", "Au"], "cell": [[5.871815, 0.0, 0.0], [2.935907, 5.085141, 0.0], [-1.467954, 0.847523, 14.38295]], "positions": [[-0.015929, -0.002759, -0.038084], [1.462378, 2.557745, -0.038084], [2.935757, 8.7e-05, -0.046783], [4.404253, 2.542344, -0.017829], [1.467337, 0.84788, 2.397581], [2.937391, 3.389237, 2.408579], [4.403058, 0.849552, 2.407925], [5.869656, 3.389775, 2.407925], [2.948694, 1.695988, 4.847788], [4.409439, 4.226073, 4.847788], [5.869592, 1.69633, 4.851422], [7.339679, 4.237669, 4.809157], [4.406144, 2.541252, 7.263282], [5.876669, 5.082338, 7.218542], [1.472438, 2.546654, 7.201993], [2.934613, 5.079215, 7.201993], [5.880274, 3.388959, 9.583555], [4.409074, 0.840764, 9.583555], [2.928611, 3.394306, 9.579289], [1.463208, 0.850263, 9.56956], [1.472448, 4.235022, 11.954325], [-0.003401, 1.69701, 11.960372], [4.398892, 4.235647, 11.937825], [2.935129, 1.700335, 11.937825]]}}, {"cell": "close-packed stack, one Y in layer 3 from a fault", "k_mesh": [15, 15, 5], "energy_eV": -306622.48737999884, "stress_GPa": [[0.0144, 0.011, 0.0301], [0.011, 0.0271, -0.0174], [0.0301, -0.0174, -0.3761]], "total_site_moment_bohr_magnetons": 0.0, "start_made_by": "the ideal lattice", "start_angstrom": {"symbols": ["Au", "Au", "Au", "Au", "Au", "Au", "Au", "Au", "Y", "Au", "Au", "Au", "Au", "Au", "Au", "Au", "Au", "Au", "Au", "Au", "Au", "Au", "Au", "Au"], "cell": [[5.871815, -0.0, 0.0], [2.935907, 5.085141, 0.0], [-1.467954, 0.847523, 14.38295]], "positions": [[0.0, 0.0, 0.0], [1.467954, 2.54257, 0.0], [2.935907, -0.0, 0.0], [4.403861, 2.54257, 0.0], [1.467954, 0.847523, 2.397158], [2.935907, 3.390094, 2.397158], [4.403861, 0.847523, 2.397158], [5.871815, 3.390094, 2.397158], [2.935907, 1.695047, 4.794317], [4.403861, 4.237617, 4.794317], [5.871815, 1.695047, 4.794317], [7.339768, 4.237617, 4.794317], [4.403861, 2.54257, 7.191475], [5.871815, 5.085141, 7.191475], [1.467954, 2.54257, 7.191475], [2.935907, 5.085141, 7.191475], [5.871815, 3.390094, 9.588633], [4.403861, 0.847523, 9.588633], [2.935907, 3.390094, 9.588633], [1.467954, 0.847523, 9.588633], [1.467954, 4.237617, 11.985792], [0.0, 1.695047, 11.985792], [4.403861, 4.237617, 11.985792], [2.935907, 1.695047, 11.985792]]}, "relaxed_by_dft_angstrom": {"symbols": ["Au", "Au", "Au", "Au", "Au", "Au", "Au", "Au", "Y", "Au", "Au", "Au", "Au", "Au", "Au", "Au", "Au", "Au", "Au", "Au", "Au", "Au", "Au", "Au"], "cell": [[5.871815, 0.0, 0.0], [2.935907, 5.085141, 0.0], [-1.467954, 0.847523, 14.38295]], "positions": [[-0.003603, 0.00208, -0.069667], [1.466944, 2.543153, -0.016973], [2.934854, -0.002317, -0.004758], [4.405341, 2.544641, -0.004758], [1.453707, 0.844462, 2.35647], [2.931435, 3.403963, 2.35647], [4.408065, 0.845096, 2.353899], [5.872527, 3.389683, 2.399444], [2.934379, 1.695929, 4.793936], [4.40294, 4.238149, 4.797972], [5.870433, 1.695185, 4.799299], [7.338958, 4.238745, 4.799299], [4.416204, 2.544776, 7.238436], [5.876076, 5.073349, 7.238436], [1.463928, 2.544895, 7.241919], [2.935224, 5.085535, 7.19943], [5.86987, 3.391216, 9.649927], [4.407507, 0.845418, 9.604912], [2.940128, 3.39556, 9.59168], [1.46533, 0.841134, 9.59168], [1.477595, 4.230919, 11.976943], [0.010621, 1.690046, 11.976943], [4.398959, 4.240447, 11.99331], [2.927984, 1.699621, 11.965249]]}}], "run_times": ["r²SCAN equation of state in the DFT code (1 atoms): 14 s on 16 vCPUs (Intel Xeon).", "vibrations with the learned potential PET-OMat (108 atoms): 68 s on 16 vCPUs (Intel Xeon).", "search for sites, and vibrations, with the learned potential PET-OMat (108 atoms): 92 s on 16 vCPUs (Intel Xeon).", "r²SCAN relaxation, 4 runs (24 to 108 atoms): 36 to 264 s each on 16 vCPUs (AMD EPYC, Intel Xeon).", "r²SCAN relaxation, 4 runs (24 atoms): 57 to 980 s each on 60 vCPUs (AMD EPYC).", "search for states of lower symmetry with the learned potential PET-OMat (24 atoms): 18 s on 16 vCPUs (Intel Xeon)."]}